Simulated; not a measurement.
{"formula": "Cs3CeNd2S6", "space_group": "C2/m", "property": "effective masses", "method": {"name": "r²SCAN+rVV10 without spin–orbit coupling or phonons, as the bare bands' conductivity masses, averaged over each edge's carriers at 300 K", "program": "Our DFT code and BoltzTraP2 26.3.1", "known_error": "We have no test on magnets or on bands as narrow as its holes', whose masses depend strongly on the functional, and whose real carriers often hop as small polarons."}, "notes": ["A carrier's mass is the harmonic mean over directions.", "The distance to the next band is the least at one k-point, among the states within 0.1 eV of the edge.", "A density-of-states mass is that of one band with both spins which would hold as many carriers.", "Real 4f levels, which are left out, can lie within the gap, and then take the place of a band edge.", "The moments are held in their order, which a real crystal may have lost at 300 K. Another order, even of nearly the same energy, can halve or double a heavy mass.", "Values are capped at 50 mₑ. A heavier mass is only rough, and the interpolation's noise can make it far too light.", "Coordinates of k are in the reciprocal axes of the conventional cell.", "The remaining notes are on the crystal's structure and ground state.", "Nd is calculated as trivalent, with its 4f electrons held in the core, so their moment and levels are left out. Its PAW file is pslibrary's, regenerated with an added f projector that was set by agreement with VASP.", "r²SCAN leaves the 4f electron of trivalent Ce at the Fermi level, which can make an insulator a metal. A partly filled 4f shell has several states in r²SCAN, and a calculation can end in one that is up to 0.1 eV per atom above the lowest.", "Beside the open 4f shell of trivalent Ce, Eu or Yb, the gap in r²SCAN+rVV10 usually opens at the 4f levels, and was 4 to 8 times too narrow in our tests on five oxides.", "r²SCAN+rVV10 can choose the wrong magnetic order, or give one to a crystal that really has none."], "caution": "Some of these results are doubtful; see the notes after them.", "values": {"electron_mass_mₑ": 0.56, "electron_masses_by_direction_mₑ": {"along b": 0.53, "along a": 0.54, "normal to the ab plane": 0.63}, "electron_density_of_states_mass_mₑ": 0.92, "effective_density_of_conduction_states_at_300_K_per_cm3": 2.2e+19, "conduction_bottom_at": "zone-boundary point k = (0, 1, 0)", "distance_to_the_next_conduction_band_of_its_spin_eV": 0.32, "distance_to_the_conduction_bottom_of_the_other_spin_eV": 0.04, "hole_mass_mₑ": "over 50", "hole_masses_by_direction_mₑ": {"at 4° from a": "over 50", "along b": "over 50", "at 4° from the normal to the ab plane": "over 50"}, "hole_density_of_states_mass_mₑ": 19, "effective_density_of_valence_states_at_300_K_per_cm3": 2e+21, "valence_top_at": "Γ", "distance_to_the_next_valence_band_of_its_spin_eV": 1.96, "distance_to_the_valence_top_of_the_other_spin_eV": 1.94}, "structure": {"cell": {"a": 7.313, "b": 12.667, "c": 8.41, "beta": 106.85}, "sites": [["Cs", "2a", 0, 0, 0], ["Cs", "4g", 0, 0.3335, 0], ["Ce", "2d", 0, 0.5, 0.5], ["Nd", "4h", 0, 0.1666, 0.5], ["S", "4i", 0.2283, 0, 0.6884], ["S", "8j", 0.2301, 0.3327, 0.6883]], "relaxed_in": "r²SCAN+rVV10", "starting_structure": "a calculated one from the Alexandria database"}, "ground_state": {"method": "r²SCAN+rVV10", "program": "our DFT code", "energy_above_hull_meV_per_atom": 2, "magnetic_order_without_the_4f_moments_of_Nd": "ferromagnetic", "kind_of_order_is_decided_in_this_method": false}, "notes_on_the_results": {"notes": ["The valence band comes within 0.02 eV of its top at the zone-boundary point k = (0, 1, 0) too.", "Holes, whose edge lies at Γ: 630 mₑ at 4° from a, 680 along b and 1500 at 4° from the normal to the ab plane, with a harmonic mean of 810. Their band comes within 0.02 eV of that edge at the zone-boundary point k = (0, 1, 0), where the gap counts as direct. Their density-of-states mass, that of one band with both spins which would hold as many carriers as all their valleys do, is 18.5 mₑ. At the edge's own wavevector, the next band of its spin lies 1.96 eV lower. Among the states within 0.1 eV of the edge, that vertical distance is no smaller. The other spin's edge lies about 1.94 eV lower.", "The gap of these bands, 0.57 eV, is well under HSE06's, 2.76, so their edges may be other states than the real ones, or have other shapes.", "The conduction band may be cerium's 4f, which r²SCAN misplaces.", "The remaining notes are on the crystal's structure and ground state.", "The magnetic order is undecided, since the lowest states are too close to rank with confidence. The spins lie 7.3 Å or more apart and hardly couple, so they would be paramagnetic at all but the lowest temperatures."]}, "run_times": {"this_property": ["Our DFT code, r²SCAN+rVV10 single point with band energies, 6 runs (12 atoms, 100 k-points, spin-polarised): from 40 s (bands at 30 k-points) to 1.7 min (bands at 266 k-points) on 16 vCPUs, summing to 6.4 min.", "BoltzTraP2, band interpolation and Boltzmann transport (12 atoms, 7 bands, 576 irreducible k-points): 37 s on 4 vCPUs (AMD EPYC).", "Together these used 1.8 vCPU-hours."]}}